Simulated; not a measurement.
{"title": "A matched pair for the selective deposition of HfO₂: Hf(NMe₂)₄, with phenol as the inhibitor, on Ru(0001) and on Si₃N₄", "precursor": "Hf(NMe₂)₄ [tetrakis(dimethylamido)hafnium]", "inhibitor": "phenol", "method": "Plane-wave PAW DFT, on periodic slabs. Learned potentials quenched any glass and proposed the poses and paths, and r²SCAN+rVV10 refined the lowest, so it gives the structures, bond lengths and charges. The other functionals' energies are single points on those structures, with hybrids only where the slab has a gap. A lower pose or path may exist, and only a few sorts of first reaction were searched. On a layer those were up to three sorts at what is left of the surface, and one attack on the inhibitor.", "known_errors": "Such calculations failed our test of whether they predict a measured selectivity. A kinetic rule, which we fixed beforehand, turned their energies into a call of growth on one surface, on the other, or with no selectivity. It was right for 22 of 50 published cases (44%), where always saying “no selectivity” is right for 25. Of the 25 selective cases it got 6 and had 3 backwards, and it called 9 of the other 25 selective. Where all the functionals agreed it was right for 19 of 38. On 24 further cases it got 11, as does that same guess. This tests the slabs, the energies and that rule together, and says nothing of any one energy's accuracy. The simpler comparisons of rates that are given here weren't tested themselves, and neither they nor the methods' agreement should be read as a forecast of whether or where a film grows. Each surface is one small, ideal patch, which is taken to stay as it is. A rate is that of the most reactive site that was found, however scarce, so a face with few such sites can seem as reactive as one with many. Steps, grain boundaries, dirt, later reactions, the precursor's decomposition in the gas and the growth of nuclei are left out, so a ratio of first steps' rates isn't a film's selectivity. This method's transition states missed our check against measurements: r²SCAN+rVV10 put 18 of 19, mostly of small molecules on silicon and metals, lower against the gas than experiments do, and was off by 0.38 eV on average (76% of their mean size, or 3.7 decades in a rate at 250 °C), and rev-vdW-DF2 by 0.30 eV (59%). A second check judged r²SCAN+rVV10's mean errors by pass marks that we fixed beforehand. Its measurements are mostly of small molecules, and its desorptions mostly of weakly bound ones, near 200 K. The 55 free-energy barriers to desorption from metals were 22% off, mostly too high, which passes, but is no better than guessing one value for all (rev-vdW-DF2 was 30% off, mostly too low, and misses). Without Au and Ag r²SCAN+rVV10's error is 32%, which would miss. The 31 on bare oxides and graphite were 18% off, which passes (rev-vdW-DF2 was 29% off, and misses). The 20 prefactors of desorption were 1.5 decades off, mostly too high, which only just passes, but is no better than guessing one value for all. The 16 free-energy barriers to a first reaction on metals were 26% off, mostly too low, which misses (rev-vdW-DF2 was 26% off, mostly too low, and misses). The 14 free-energy barriers to a layer's decomposition on metals were 51% off, mostly too high, which misses, and is no better than guessing one value for all (rev-vdW-DF2 was 50% off, and misses). The worst was four times too high, in a perfect layer that left its fragments no free site, and 3 more layers gave no value. The 10 chances that a precursor reacts at a collision were 4.2 decades off, too high in 8, which misses, and is no better than guessing one value for all (rev-vdW-DF2 was 4.0 decades off, too high in 8, and misses). About half of those references are our estimates from the dose that saturates a face, whereas the calculation is for its best site. The 12 chances that H₂ or CH₄ reacts at a collision with a metal were 1.6 decades off, too high in 12, which passes (rev-vdW-DF2 was 1.0 decades off, too high in 10, and passes). The 43 full layers' densities were 27% off, which misses. On metals the outcome was right for 42 of 43 molecules that react on heating, and 18 of 27 that leave whole, which misses. Another 5 of its slowest cases hadn't ended. No rate was checked for a precursor of Mo, Ru or Hf, on a native oxide, or for any precursor on a layer. The Si₃N₄ slab isn't in its lowest form. The values here count from the slab as it was prepared, unless they say otherwise.", "definitions": "Energies are electronic ones, in eV, with no zero-point term. A binding energy, a top and a reaction energy count from the surface and the molecule apart, and are negative where they lie lower. A reaction's top is its highest saddle, or what stands in for one, and its products may lie higher still. Its barrier is that top above the whole molecule's bound state, as it's given. No barrier was searched between that state and the gas or a path's start, so the desorption barrier is taken as the binding's size. A reaction's values are those of the site where its path was followed, and its product may lie lower at another. A table of the fastest reaction's rates takes each method's own fastest at each temperature. But on a layer each reaction's way in from the gas was followed too, and gives the top where it's the harder step. A star marks what is bound to the surface, and ·H a molecule or ligand that has taken up a hydrogen.", "rates": {"about": "Rates are by transition-state theory, from each named method's energies on r²SCAN+rVV10's structures, with a value for each temperature. The spread is the range of the methods' logarithms. rev-vdW-DF2 and optB88-vdW are close kin, so their agreement shows little. Gases are ideal, with their translation, rigid rotation, symmetry number and spin. Calculated vibrations are r²SCAN+rVV10's harmonic ones, of the whole molecule and of the surface's light atoms that it engages. A small imaginary one counts as real, and any under 50 cm⁻¹ is raised to that. Estimated vibrations come from a rule of ours, which turns a gas's rigid motions into soft vibrations and is fitted to calculated ones, so their prefactors are only typical ones. On 919 calculated states, most of them outside that fit, it misses the free energy's thermal part by 12% on average (about 13-fold in a rate at 280 °C), and by far more with bulky ligands, so it's shifted to match a like calculated state where there is one. For a bulky precursor that is bonded or reacting on an insulator's layer, that shift instead comes from fits of ours to how tightly its structure is held, made on about 4,000 calculated states. With each face left out in turn, they miss those states' thermal part by 5% on average (about threefold in a rate at 250 °C). They're less sure in the most crowded states, and at a top that is no saddle. On a conductor's layer the same fits are used, and are less sure, since they were made on insulators. They're corrected there by half of their mean miss on the clean face, for that precursor or else for others. Every site is taken to cover 0.2 nm², to match the calculated one, to ignore its neighbours and to trap each molecule that strikes it while it's empty. Desorption follows from that by detailed balance. “At once” marks a constant over kT/h, about 10¹³ s⁻¹, where this theory fails and no spread is given. A reaction's rate is how fast an unreacted site is converted for good, if that were its only reaction. A product can fall back until its by-product leaves, or until a further step uses it up, which is assumed to take a second. Only the time that a site spends unreacted is counted, so a rate can exceed that step's. An H atom that splits off an arriving molecule on a metal is assumed not to return. The rate includes the wait for a molecule, so it can't exceed the collisions, and methods that all reach that limit may still differ on the barrier. Tunnelling, other conformers and a weakly bound molecule's free gliding are left out, so the spread isn't the whole error. These are single steps on an ideal face, and not rates of growth.", "celsius": [150, 250, 350], "pressures_Pa": {"precursor": 10, "inhibitor": 100}}, "surfaces": {"Ru(0001)": {"is": "bare Ru(0001)", "work_function_eV": {"r²SCAN+rVV10": 5.15}}, "Si₃N₄": {"is": "amorphous Si₃N₄ with 4.3 NH₂ and 4.3 NH per nm²", "note": "This is one patch of 1.2 nm² of one glass, whose sites differ from each other and from other patches'. Its top has tetrahedra that share an edge, which may be unusually reactive.", "slab's_band_edges_from_the_vacuum_eV": {"r²SCAN+rVV10": {"highest_filled": -4.53, "lowest_empty": -0.76}, "HSE06-D3(BJ)": {"highest_filled": -5.15, "lowest_empty": -0.75}}}}, "precursor_on_the_clean_surfaces": {"Ru(0001)": {"cell": "1.01 nm², 64 atoms before the gas, 3×3 k-points and 510 eV", "doubts": ["Some of these results are doubtful; see the notes after them."], "whole_molecule": {"held_by": "3 bonds between its Hf and the face's Ru and 3 bonds between its N and the face's Ru", "shortest_distances_Å": {"its Hf to the face's Ru": 2.85, "its N to the face's Ru": 2.22}, "its_most_stretched_bond": "Hf–N, by 5%", "bader_charge_of_the_bound_molecule_e": 0.01, "binding_energy_eV": {"r²SCAN+rVV10": -4.0, "rev-vdW-DF2": -3.24, "optB88-vdW": -3.21, "spread": "0.79 eV (20%)"}, "vibrations": "calculated", "desorption": {"log10_prefactor_per_second_at_250_C": 23.6, "log10_rate_constant_per_second": {"r²SCAN+rVV10": [-23.9, -14.8, -8.6], "rev-vdW-DF2": [-14.8, -7.4, -2.5], "optB88-vdW": [-14.5, -7.2, -2.3], "spread": [9.4, 7.6, 6.3]}}}, "fastest_reaction_by_r²SCAN+rVV10_at_250_C": {"equation": "Hf(NMe₂)₄ → C₈H₂₃HfN₄* + H*, by C–H scission", "doubts": ["Some of these results are doubtful; see the notes after them."], "sort": "scission of one of its C–H bonds", "lengths_at_its_top_Å": {"C–H, parting": 1.52}, "bader_charge_of_the_gas's_atoms_at_its_end_e": -0.48, "barrier_eV": {"r²SCAN+rVV10": 0.43, "rev-vdW-DF2": 0.4, "optB88-vdW": 0.49, "spread": "0.09 eV (21%)"}, "top_eV": {"r²SCAN+rVV10": -3.57, "rev-vdW-DF2": -2.84, "optB88-vdW": -2.73, "spread": "0.84 eV (24%)"}, "reaction_energy_eV": {"r²SCAN+rVV10": -4.51, "rev-vdW-DF2": -3.7, "optB88-vdW": -3.55, "spread": "0.96 eV (21%)"}, "vibrations": "calculated", "log10_prefactor_per_second_at_250_C": 13.1, "notes_on_the_results": {"doubts": ["On its path the molecule comes near its periodic image, so the values include that contact."]}}, "log10_rate_of_the_fastest_reaction_per_site_per_second": {"r²SCAN+rVV10": [4.1, 4.1, 4.0], "rev-vdW-DF2": [4.1, 4.1, 4.0], "optB88-vdW": [4.1, 4.1, 4.0], "spread": [0.0, 0.0, 0.0]}, "other_reactions": [{"equation": "Hf(NMe₂)₄ → Hf(NMe₂)₃* + NMe₂*", "doubts": ["Some of these results are doubtful; see the notes after them."], "r²SCAN+rVV10": {"reaction_energy_eV": -3.94}, "notes_on_the_results": {"doubts": ["At 250 °C its product mostly falls back.", "On its path the molecule comes near its periodic image, so the values include that contact."]}}], "notes_on_the_results": {"doubts": ["The bound molecule comes within 2.8 Å of its periodic image, so its energy includes that contact."]}}, "Si₃N₄": {"cell": "1.16 nm², 105 atoms before the gas, 1×1 k-points and 510 eV", "doubts": ["Some of these results are doubtful; see the notes after them."], "whole_molecule": {"held_by": "1 bond between its N and the face's Si and 2 bonds between its Hf and the face's N", "shortest_distances_Å": {"its N to the face's Si": 1.94, "its Hf to the face's N": 2.43}, "its_most_stretched_bond": "Hf–N, by 20%", "bader_charge_of_the_bound_molecule_e": -0.08, "binding_energy_eV": {"r²SCAN+rVV10": -1.25, "rev-vdW-DF2": -0.98, "optB88-vdW": -1.29, "HSE06-D3(BJ)": -1.34, "ωB97M-V": -1.46, "spread": "0.48 eV (38%)"}, "vibrations": "calculated", "desorption": {"log10_prefactor_per_second_at_250_C": 23.6, "log10_rate_constant_per_second": {"r²SCAN+rVV10": [10.5, 13.0, "at once"], "rev-vdW-DF2": ["at once", "at once", "at once"], "optB88-vdW": [9.9, 12.6, "at once"], "HSE06-D3(BJ)": [9.3, 12.1, "at once"], "ωB97M-V": [7.9, 10.9, 13.0]}}}, "fastest_reaction_by_r²SCAN+rVV10_at_250_C": {"equation": "N–H* + Hf(NMe₂)₄ → N–Hf(NMe₂)₃* + HNMe₂", "doubts": ["Some of these results are doubtful; see the notes after them."], "sort": "exchange of its NMe₂ with the face's N–H", "lengths_at_its_top_Å": {"N–H, parting": 1.32, "H–N, forming": 1.27, "Hf–N, forming": 2.56}, "barrier_eV": {"r²SCAN+rVV10": 0.34, "rev-vdW-DF2": 0.35, "optB88-vdW": 0.35, "HSE06-D3(BJ)": 0.41, "ωB97M-V": 0.47, "spread": "0.13 eV (38%)"}, "top_eV": {"r²SCAN+rVV10": -0.91, "rev-vdW-DF2": -0.63, "optB88-vdW": -0.94, "HSE06-D3(BJ)": -0.93, "ωB97M-V": -0.99, "spread": "0.36 eV (40%)"}, "reaction_energy_with_the_by_product_in_the_gas_eV": {"r²SCAN+rVV10": -0.33, "rev-vdW-DF2": -0.21, "optB88-vdW": -0.4, "HSE06-D3(BJ)": -0.52, "ωB97M-V": -0.39, "spread": "0.31 eV (94%)"}, "the_same_with_the_product_settled_to_a_lower_form_which_the_rates_do_not_use_eV": {"r²SCAN+rVV10": -1.11, "rev-vdW-DF2": -0.92, "optB88-vdW": -1.14, "HSE06-D3(BJ)": -1.28, "ωB97M-V": -1.27, "spread": "0.36 eV (32%)"}, "desorption_barrier_of_the_by_product_eV": {"r²SCAN+rVV10": 0.65, "rev-vdW-DF2": 0.51, "optB88-vdW": 0.64, "HSE06-D3(BJ)": 0.53, "ωB97M-V": 0.73, "spread": "0.22 eV (34%)"}, "vibrations": "calculated", "log10_prefactor_per_second_at_250_C": 13.1, "notes_on_the_results": {"doubts": ["A neighbouring proton served, and at the path's end its group hasn't got the reacting group's own in return.", "On its path the molecule comes near its periodic image, so the values include that contact."]}}, "log10_rate_of_the_fastest_reaction_per_site_per_second": {"r²SCAN+rVV10": [3.3, 1.8, 0.5], "rev-vdW-DF2": [0.6, -0.8, -1.7], "optB88-vdW": [3.8, 2.1, 0.8], "HSE06-D3(BJ)": [3.8, 2.1, 0.7], "ωB97M-V": [3.9, 2.6, 1.1], "spread": [3.3, 3.4, 2.8]}, "other_reactions": [{"equation": "Hf(NMe₂)₄ → HfC₈H₂₄N₄*, with new covalent bonds, with further changes of bonds", "doubts": ["Some of these results are doubtful; see the notes after them."], "r²SCAN+rVV10": {"reaction_energy_eV": -2.14}, "notes_on_the_results": {"doubts": ["Bonds other than its own changed too, and the energies include that.", "Its reaction energy is that of a lower form of the product, to which no way was calculated."]}}], "notes_on_the_results": {"doubts": ["The bound molecule has a bond far longer than in the gas (Hf–N, by 20%), so it's only loosely called whole."]}}}, "inhibitor_on_the_clean_surfaces": {"Ru(0001)": {"cell": "1.01 nm², 64 atoms before the gas, 3×3 k-points and 540 eV", "whole_molecule": {"held_by": "4 bonds between its C and the face's Ru", "shortest_distances_Å": {"its C to the face's Ru": 2.16}, "its_most_stretched_bond": "C–C, by 4%", "bader_charge_of_the_bound_molecule_e": -0.35, "binding_energy_eV": {"r²SCAN+rVV10": -2.93, "rev-vdW-DF2": -2.48, "optB88-vdW": -2.23, "spread": "0.70 eV (24%)"}, "vibrations": "calculated", "desorption": {"log10_prefactor_per_second_at_250_C": 18.4, "log10_rate_constant_per_second": {"r²SCAN+rVV10": [-16.4, -9.8, -5.2], "rev-vdW-DF2": [-11.1, -5.5, -1.6], "optB88-vdW": [-8.1, -3.0, 0.4], "spread": [8.3, 6.8, 5.6]}}}, "fastest_reaction_by_r²SCAN+rVV10_at_250_C": {"equation": "phenol → OPh* + H*, by O–H scission", "doubts": ["Some of these results are doubtful; see the notes after them."], "sort": "scission of its O–H bond", "lengths_at_its_top_Å": {"O–H, parting": 1.3}, "bader_charge_of_the_gas's_atoms_at_its_end_e": -1.01, "barrier_eV": {"r²SCAN+rVV10": 0.41, "rev-vdW-DF2": 0.37, "optB88-vdW": 0.39, "spread": "0.04 eV (10%)"}, "top_eV": {"r²SCAN+rVV10": -2.51, "rev-vdW-DF2": -2.12, "optB88-vdW": -1.84, "spread": "0.67 eV (27%)"}, "vibrations": "calculated", "log10_prefactor_per_second_at_250_C": 12.8, "notes_on_the_results": {"doubts": ["Its reaction energy is that of a lower form of the product, to which no way was calculated."]}}, "log10_rate_of_the_fastest_reaction_per_site_per_second": {"r²SCAN+rVV10": [5.4, 5.4, 5.3], "rev-vdW-DF2": [5.4, 5.4, 5.3], "optB88-vdW": [5.4, 5.4, 5.3], "spread": [0.0, 0.0, 0.0]}, "other_reactions": [{"equation": "phenol → C₆H₅O* + H*, by C–H scission"}]}, "Si₃N₄": {"cell": "1.16 nm², 105 atoms before the gas, 1×1 k-points and 540 eV", "whole_molecule": {"held_by": "1 hydrogen bond between its H and the face's N and 1 hydrogen bond between its O and the face's H", "shortest_distances_Å": {"its H to the face's N": 1.67, "its O to the face's H": 2.2}, "its_most_stretched_bond": "O–H, by 5%", "bader_charge_of_the_bound_molecule_e": -0.07, "binding_energy_eV": {"r²SCAN+rVV10": -1.11, "rev-vdW-DF2": -1.01, "optB88-vdW": -1.17, "HSE06-D3(BJ)": -1.19, "ωB97M-V": -1.09, "spread": "0.18 eV (16%)"}, "vibrations": "calculated", "desorption": {"log10_prefactor_per_second_at_250_C": 17.8, "log10_rate_constant_per_second": {"r²SCAN+rVV10": [5.7, 8.0, 9.6], "rev-vdW-DF2": [6.8, 8.9, 10.3], "optB88-vdW": [5.0, 7.5, 9.1], "HSE06-D3(BJ)": [4.8, 7.3, 8.9], "ωB97M-V": [5.9, 8.2, 9.7], "spread": [2.0, 1.6, 1.4]}}}, "fastest_reaction_by_r²SCAN+rVV10_at_250_C": {"equation": "phenol → OPh* + H*, by O–H scission, opening one of the face's Si–N bonds", "sort": "scission of its O–H bond", "lengths_at_its_top_Å": {"O–H, parting": 2.26, "N–Si, parting": 1.92, "H–N, forming": 1.02, "O–Si, forming": 2.34}, "bader_charge_of_the_gas's_atoms_at_its_end_e": -0.49, "barrier_eV": {"r²SCAN+rVV10": 1.2, "rev-vdW-DF2": 1.13, "optB88-vdW": 1.19, "HSE06-D3(BJ)": 1.25, "ωB97M-V": 1.27, "spread": "0.14 eV (12%)"}, "top_eV": {"r²SCAN+rVV10": 0.1, "rev-vdW-DF2": 0.12, "optB88-vdW": 0.02, "HSE06-D3(BJ)": 0.07, "ωB97M-V": 0.18, "spread": "0.16 eV (160%)"}, "vibrations": "calculated", "log10_prefactor_per_second_at_250_C": 12.7}, "log10_rate_of_the_fastest_reaction_per_site_per_second": {"r²SCAN+rVV10": [-2.1, -1.5, -1.6], "rev-vdW-DF2": [-2.2, -1.8, -1.8], "optB88-vdW": [-1.5, -0.8, -0.8], "HSE06-D3(BJ)": [-2.3, -1.3, -1.4], "ωB97M-V": [-3.0, -2.3, -2.0], "spread": [1.5, 1.5, 1.2]}, "other_reactions": [{"equation": "NH₂* + phenol → OPh* + NH₃", "r²SCAN+rVV10": {"reaction_energy_with_the_by_product_in_the_gas_eV": -0.73}}]}}, "inhibitor_layers": {"Ru(0001)": {"form": "a layer of C₆H₅O from phenol, held by C–Ru and O–Ru bonds (phenol → C₆H₅O* + ½ H₂)", "molecules_in_the_cell": 4, "molecules_per_nm2": 2.5, "height_Å": 2.6, "bonds_to_the_face": {"O–Ru": {"for_each_molecule": 1.0, "mean_Å": 2.12}, "C–Ru": {"for_each_molecule": 5.2, "mean_Å": 2.29}}, "share_of_the_face_hidden_from_above": 0.9, "widest_opening_from_above_Å": 1.5, "widest_opening_with_one_missing_Å": 4.9, "energy_of_adding_the_first_eV": {"r²SCAN+rVV10": -3.11, "rev-vdW-DF2": -2.7, "optB88-vdW": -2.52, "spread": "0.59 eV (19%)"}}, "Si₃N₄": {"form": "a layer of C₆H₅O and H from phenol, held by O–Si bonds, in which each molecule has opened one of the face's own bonds (phenol → C₆H₅O* + H*)", "doubts": ["Some of these results are doubtful; see the notes after them."], "molecules_in_the_cell": 2, "molecules_per_nm2": 1.7, "height_Å": 4.6, "bonds_to_the_face": {"O–Si": {"for_each_molecule": 1.0, "mean_Å": 1.67}}, "share_of_the_face_hidden_from_above": 0.52, "widest_opening_from_above_Å": 4.8, "widest_opening_with_one_missing_Å": 8.1, "face's_protons_left_in_the_cell": {"N–H": 17}, "energy_of_adding_the_first_eV": {"r²SCAN+rVV10": -1.89, "rev-vdW-DF2": -1.61, "optB88-vdW": -1.81, "HSE06-D3(BJ)": -1.89, "ωB97M-V": -1.92, "spread": "0.31 eV (16%)"}, "notes_on_the_results": {"doubts": ["Its first molecule's energy is -1.89 eV in r²SCAN+rVV10, where the separate calculation of its reactions on the clean face gave -1.45, at another site or in another pose or cell."]}}}, "precursor_on_a_full_layer": {"Ru(0001)": {"cell": "1.57 nm², with 148 atoms in the slab and its layer, 2×2 k-points and a cutoff of 540 eV", "whole_molecule": {"held_by": "no bond or hydrogen bond, going by distances", "shortest_distances_Å": {"its H to an inhibitor's H": 2.02}, "height_of_its_Hf_above_the_undisturbed_layer's_highest_heavy_atom_Å": 4.1, "bader_charge_of_the_bound_molecule_e": 0.03, "binding_energy_eV": {"r²SCAN+rVV10": -0.93, "rev-vdW-DF2": -0.75, "optB88-vdW": -1.03, "spread": "0.28 eV (30%)"}, "vibrations": "estimated", "desorption": {"log10_prefactor_per_second_at_250_C": 19.1, "log10_rate_constant_per_second": {"r²SCAN+rVV10": [9.4, 11.2, 12.5], "rev-vdW-DF2": [11.5, 13.0, "at once"], "optB88-vdW": [8.2, 10.3, 11.7], "spread": [3.3, 2.7, null]}}}, "fastest_reaction_by_r²SCAN+rVV10_at_250_C": {"equation": "Hf(NMe₂)₄ → C₈H₂₃HfN₄* + H*, by C–H scission", "doubts": ["Some of these results are doubtful; see the notes after them."], "sort": "scission of one of its C–H bonds", "lengths_at_its_top_Å": {"C–H, parting": 1.51}, "barrier_eV": {"r²SCAN+rVV10": 0.9, "rev-vdW-DF2": 0.93, "optB88-vdW": 0.95, "spread": "0.05 eV (6%)"}, "reaction_energy_eV": {"r²SCAN+rVV10": -0.77, "rev-vdW-DF2": -0.62, "optB88-vdW": -0.9, "spread": "0.28 eV (36%)"}, "vibrations": "estimated", "log10_prefactor_per_second_at_250_C": 10.8, "notes_on_the_results": {"doubts": ["By r²SCAN+rVV10 at 250 °C its H could return within a second, so its rate holds only if that H is carried off."]}}, "log10_rate_of_the_fastest_reaction_per_site_per_second": {"r²SCAN+rVV10": [-3.0, -3.3, -3.5], "rev-vdW-DF2": [-5.4, -5.3, -5.1], "optB88-vdW": [-2.4, -2.8, -3.1], "spread": [3.0, 2.5, 2.0]}, "other_reactions": [{"equation": "[C₆H₅O]* + Hf(NMe₂)₄ → NMe₂* + [C₆H₅O]Hf(NMe₂)₃*, where the inhibitor's group is in square brackets", "doubts": ["Some of these results are doubtful; see the notes after them."], "r²SCAN+rVV10": {"reaction_energy_eV": -0.88}, "notes_on_the_results": {"doubts": ["Its saddle wasn't followed down to the reactants and the products.", "Its product is a lower form that another search met, perhaps at another place, and no path to that form was searched."]}}]}, "Si₃N₄": {"note": "These take the layer as given, though r²SCAN+rVV10 doesn't show it to stay at 150 or 350 °C.", "cell": "1.16 nm², with 131 atoms in the slab and its layer, 1×1 k-points and a cutoff of 540 eV", "not_searched": ["The clean face's reaction Hf(NMe₂)₄ → HfC₈H₂₄N₄*, with new covalent bonds, with further changes of bonds wasn't searched here."], "whole_molecule": {"held_by": "hydrogen bonding of its N to the face's H", "shortest_distances_Å": {"its N to the face's H": 2.35}, "height_of_its_Hf_above_the_undisturbed_layer's_highest_heavy_atom_Å": -0.2, "bader_charge_of_the_bound_molecule_e": 0.0, "binding_energy_eV": {"r²SCAN+rVV10": -1.13, "rev-vdW-DF2": -0.99, "optB88-vdW": -1.41, "HSE06-D3(BJ)": -1.24, "ωB97M-V": -1.24, "spread": "0.42 eV (37%)"}, "vibrations": "estimated", "desorption": {"log10_prefactor_per_second_at_250_C": 19.1, "log10_rate_constant_per_second": {"r²SCAN+rVV10": [7.0, 9.3, 10.9], "rev-vdW-DF2": [8.7, 10.7, 12.0], "optB88-vdW": [3.6, 6.6, 8.6], "HSE06-D3(BJ)": [5.6, 8.2, 9.9], "ωB97M-V": [5.6, 8.2, 9.9], "spread": [5.1, 4.1, 3.4]}}}, "fastest_reaction_by_r²SCAN+rVV10_at_250_C": {"equation": "N–H* + Hf(NMe₂)₄ → N–Hf(NMe₂)₃* + HNMe₂", "sort": "exchange of its NMe₂ with the face's N–H", "lengths_at_its_top_Å": {"N–H, parting": 1.26, "H–N, forming": 1.36, "Hf–N, forming": 2.37}, "barrier_eV": {"r²SCAN+rVV10": 0.87, "rev-vdW-DF2": 0.95, "optB88-vdW": 0.95, "HSE06-D3(BJ)": 0.92, "ωB97M-V": 0.98, "spread": "0.11 eV (13%)"}, "reaction_energy_with_the_by_product_in_the_gas_eV": {"r²SCAN+rVV10": -0.95, "rev-vdW-DF2": -0.65, "optB88-vdW": -1.0, "HSE06-D3(BJ)": -1.08, "ωB97M-V": -1.17, "spread": "0.52 eV (55%)"}, "desorption_barrier_of_the_by_product_eV": "The products lie under 0.1 eV higher apart than where the path ended, which may be a strained state.", "vibrations": "calculated and estimated", "log10_prefactor_per_second_at_250_C": 10.5}, "log10_rate_of_the_fastest_reaction_per_site_per_second": {"r²SCAN+rVV10": [-1.4, -2.1, -2.5], "rev-vdW-DF2": [-4.0, -4.2, -4.3], "optB88-vdW": [0.3, -0.1, -0.9], "HSE06-D3(BJ)": [-0.7, -1.4, -2.0], "ωB97M-V": [-1.4, -2.0, -2.5], "spread": [4.3, 4.1, 3.4]}}}, "precursor_on_a_layer_with_one_molecule_missing": {"Ru(0001)": {"cell": "1.57 nm², with 136 atoms in the slab and its layer, 2×2 k-points and a cutoff of 540 eV", "whole_molecule": {"held_by": "no bond or hydrogen bond, going by distances", "shortest_distances_Å": {"its H to the face's Ru": 2.71}, "height_of_its_Hf_above_the_undisturbed_layer's_highest_heavy_atom_Å": 3.1, "bader_charge_of_the_bound_molecule_e": 0.0, "binding_energy_eV": {"r²SCAN+rVV10": -1.14, "rev-vdW-DF2": -0.91, "optB88-vdW": -1.2, "spread": "0.29 eV (25%)"}, "vibrations": "estimated", "desorption": {"log10_prefactor_per_second_at_250_C": 19.1, "log10_rate_constant_per_second": {"r²SCAN+rVV10": [6.9, 9.2, 10.8], "rev-vdW-DF2": [9.6, 11.4, 12.7], "optB88-vdW": [6.1, 8.6, 10.3], "spread": [3.5, 2.8, 2.4]}}}, "fastest_reaction_by_r²SCAN+rVV10_at_250_C": {"equation": "Hf(NMe₂)₄ → C₈H₂₃HfN₄* + H*, by C–H scission", "doubts": ["Some of these results are doubtful; see the notes after them."], "sort": "scission of one of its C–H bonds", "lengths_at_its_top_Å": {"C–H, parting": 1.63}, "barrier_eV": {"r²SCAN+rVV10": 0.59, "rev-vdW-DF2": 0.6, "optB88-vdW": 0.73, "spread": "0.14 eV (24%)"}, "reaction_energy_eV": {"r²SCAN+rVV10": -1.47, "rev-vdW-DF2": -0.96, "optB88-vdW": -1.05, "spread": "0.51 eV (35%)"}, "vibrations": "estimated", "log10_prefactor_per_second_at_250_C": 12.4, "notes_on_the_results": {"doubts": ["By r²SCAN+rVV10 at 250 °C its H could return within a second, so its rate holds only if that H is carried off.", "Its saddle wasn't followed down to the reactants and the products."]}}, "log10_rate_of_the_fastest_reaction_per_site_per_second": {"r²SCAN+rVV10": [4.0, 3.2, 2.3], "rev-vdW-DF2": [2.0, 1.0, 0.4], "optB88-vdW": [3.7, 2.6, 1.7], "spread": [2.0, 2.2, 1.9]}, "other_reactions": [{"equation": "Hf(NMe₂)₄ → Hf(NMe₂)₃* + NMe₂*", "doubts": ["Some of these results are doubtful; see the notes after them."], "r²SCAN+rVV10": {"reaction_energy_eV": -2.43}, "notes_on_the_results": {"doubts": ["The search moved inhibitors by up to 1.9 Å across the face, and the energies include that. No barrier to those moves was calculated, so the layer may block more than this shows."]}}, {"equation": "[C₆H₅O]* + Hf(NMe₂)₄ → NMe₂* + [C₆H₅O]Hf(NMe₂)₃*, where the inhibitor's group is in square brackets", "doubts": ["Some of these results are doubtful; see the notes after them."], "r²SCAN+rVV10": {"reaction_energy_eV": -2.25}, "notes_on_the_results": {"doubts": ["Its saddle wasn't followed down to the reactants and the products."]}}]}, "Si₃N₄": {"note": "These take the layer as given, though r²SCAN+rVV10 doesn't show it to stay at 150 or 350 °C.", "cell": "1.16 nm², with 118 atoms in the slab and its layer, 1×1 k-points and a cutoff of 540 eV", "not_searched": ["The clean face's reaction Hf(NMe₂)₄ → HfC₈H₂₄N₄*, with new covalent bonds, with further changes of bonds wasn't searched here."], "whole_molecule": {"held_by": "bonding of its Hf to the face's N and hydrogen bonding of its N to the face's H", "shortest_distances_Å": {"its N to the face's H": 2.07, "its Hf to the face's N": 2.59}, "height_of_its_Hf_above_the_undisturbed_layer's_highest_heavy_atom_Å": -1.1, "bader_charge_of_the_bound_molecule_e": -0.01, "binding_energy_eV": {"r²SCAN+rVV10": -1.13, "rev-vdW-DF2": -0.93, "optB88-vdW": -1.31, "HSE06-D3(BJ)": -1.23, "ωB97M-V": -1.22, "spread": "0.38 eV (34%)"}, "vibrations": "estimated", "desorption": {"log10_prefactor_per_second_at_250_C": 21.2, "log10_rate_constant_per_second": {"r²SCAN+rVV10": [8.8, 11.2, 12.8], "rev-vdW-DF2": [11.1, "at once", "at once"], "optB88-vdW": [6.6, 9.4, 11.3], "HSE06-D3(BJ)": [7.6, 10.2, 12.0], "ωB97M-V": [7.8, 10.3, 12.1], "spread": [4.5, null, null]}}}, "fastest_reaction_by_r²SCAN+rVV10_at_250_C": {"equation": "N–H* + Hf(NMe₂)₄ → N–Hf(NMe₂)₃* + HNMe₂", "sort": "exchange of its NMe₂ with the face's N–H", "lengths_at_its_top_Å": {"N–H, parting": 1.24, "H–N, forming": 1.34, "Hf–N, forming": 2.37}, "barrier_eV": {"r²SCAN+rVV10": 0.36, "rev-vdW-DF2": 0.43, "optB88-vdW": 0.41, "HSE06-D3(BJ)": 0.42, "ωB97M-V": 0.4, "spread": "0.07 eV (19%)"}, "reaction_energy_with_the_by_product_in_the_gas_eV": {"r²SCAN+rVV10": -1.16, "rev-vdW-DF2": -0.99, "optB88-vdW": -1.3, "HSE06-D3(BJ)": -1.32, "ωB97M-V": -1.33, "spread": "0.34 eV (29%)"}, "desorption_barrier_of_the_by_product_eV": {"r²SCAN+rVV10": 0.19, "rev-vdW-DF2": 0.05, "optB88-vdW": 0.19, "HSE06-D3(BJ)": 0.12, "ωB97M-V": 0.26, "spread": "0.21 eV (111%)"}, "vibrations": "calculated and estimated", "log10_prefactor_per_second_at_250_C": 11.3}, "log10_rate_of_the_fastest_reaction_per_site_per_second": {"r²SCAN+rVV10": [3.3, 1.6, 0.4], "rev-vdW-DF2": [0.3, -0.9, -1.7], "optB88-vdW": [4.1, 3.0, 1.6], "HSE06-D3(BJ)": [3.8, 2.1, 0.8], "ωB97M-V": [3.8, 2.1, 0.8], "spread": [3.8, 3.9, 3.3]}}}, "comparison": {"about": "These are calculated steps on ideal slabs, and no forecast of whether or where a film grows, even where the methods agree. A rule that we built on such steps called 22 of 50 published cases of selective deposition rightly (44%), where always saying “no selectivity” gets 25. What follows comes from the same states as the rates above. The precursor's uptake is how often an empty site gains it for at least a second. Where the bound molecule stays that long, every collision is assumed to count, less any that a calculated saddle before that state turns back. Otherwise it's the collisions times the chance of its likeliest reaction that leaves its central atom there. It has a range where a product can fall back or carry that atom off, or where the whole molecule, if it ignored its neighbours, would fill most sites but leaves within a second, as the further step that uses that state up takes a second or no time. Where r²SCAN+rVV10 has a by-product leave within that second, its calculated exit is the further step, and gives no range. By our own criterion the inhibitor stays where a lone molecule takes the layer's form within 100 s at 100 Pa, and then can't return to the gas within a second. A form that loses an H to a metal, or an acidic one to a bare metallic nitride's N or a metal's adsorbed O (whose hop to the metal is assumed), stays instead unless it's over 0.2 eV uphill in free energy, with that H adsorbed or gone as H₂ at 0.1 Pa, and always where we lack the H's energy. The layer is then taken to be complete, unless heat removes one of its molecules, or takes one over the top of a scission on a metal (other than a β hydrogen's), within a second, which may only thin it, and the precursor then has no rate. Nor has it where a form that wouldn't last crosses such a top, or loses one of two fragments other than H, sooner than it returns to the gas. Otherwise, where no form stays the surface is taken to be clean, though a few molecules may still break there, and where only another form does, whose layer wasn't calculated, the precursor has no rate. A layer is full by our own cut-off on what a further molecule gains, and a missing molecule's site is as it was before the inhibitor came. Further bonds, cross-links and reactions of a molecule's leftover ligands are left out, and only a few sorts of loss were searched. A form that has given off a by-product is assumed not to return, though on a hydroxylated oxide it might, by taking a neighbouring OH's proton.", "the_inhibitor's_fate": {"Ru(0001)": {"note": "These leave out its decomposition, which has no calculated rate.", "r²SCAN+rVV10": ["stays unless it decomposes", "stays unless it decomposes", "stays unless it decomposes"], "rev-vdW-DF2": ["stays unless it decomposes", "stays unless it decomposes", "stays unless it decomposes"], "optB88-vdW": ["stays unless it decomposes", "stays unless it decomposes", "stays unless it decomposes"]}, "Si₃N₄": {"note": "These leave out its decomposition, which has no calculated rate.", "r²SCAN+rVV10": ["doesn't stay by the paths that were found", "stays", "stays in another form"], "rev-vdW-DF2": ["doesn't stay by the paths that were found", "stays", "stays in another form"], "optB88-vdW": ["stays", "stays", "stays in another form"], "HSE06-D3(BJ)": ["doesn't stay by the paths that were found", "stays", "stays in another form"], "ωB97M-V": ["doesn't stay by the paths that were found", "reacts too slowly to stay", "stays"]}}, "log10_of_the_precursor's_uptake_on_Ru(0001)_over_that_on_Si₃N₄": {"without the inhibitor": {"r²SCAN+rVV10": [0.8, 2.3, 3.5], "rev-vdW-DF2": [3.5, 4.9, 5.8], "optB88-vdW": [0.3, 1.9, 3.3], "spread": [3.2, 3.0, 2.5]}}, "at_250_C": {"the inhibitor": "By r²SCAN+rVV10, on Ru(0001) the inhibitor stays unless it decomposes, and on Si₃N₄ it stays. On Ru(0001) no rate is given for the layer's loss by heat or H₂O. On Si₃N₄ no rate is given for the layer's loss by heat or H₂O. By ωB97M-V, on Si₃N₄ it reacts too slowly to stay.", "without the inhibitor": "By r²SCAN+rVV10, on Ru(0001) the precursor binds by 4.0 eV and stays, and is assumed to be taken up at every collision, which is an upper limit, as any barrier on its way in is left out. On Si₃N₄ the precursor is taken up by reacting (N–H* + Hf(NMe₂)₄ → N–Hf(NMe₂)₃* + HNMe₂), at about 10^2 s⁻¹. Its calculated uptake is at least tenfold faster on Ru(0001) by all 3 methods. It's over 1 s⁻¹ on both by r²SCAN+rVV10 and optB88-vdW."}}, "run_times": {"about": "Measured hours of all the calculations that this pair draws on, most of which other records share. A card is a GPU.", "programs": ["dft", "dft", "PET-MAD-S 1.6.0", "dft-python", "simple-dftd3 1.7"], "r²SCAN+rVV10": {"core_hours": 1519.18}, "rev-vdW-DF2": {"core_hours": 230.52}, "optB88-vdW": {"core_hours": 249.47}, "HSE06-D3(BJ)": {"core_hours": 44.22, "card_hours": 0.07}, "ωB97M-V": {"core_hours": 192.49, "card_hours": 0.12}, "searches, and other runs": {"core_hours": 517.83, "card_hours": 0.3}}}